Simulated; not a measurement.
{"formula": "SrCa(CO3)2", "space_group": "Pmc2_1", "property": "surface energy and band edges", "of": {"face": "(1 0 0)", "terminations": ["O, with SrCO at 1.11 Å beneath it as cut", "O, with CaCO at 1.11 Å beneath it as cut"]}, "method": {"name": "r²SCAN on a slab, with HSE06 for the band edges that are marked so", "program": "dft", "known_error": "In our tests on ten faces, ionisation energies were on average 0.4 eV off in HSE06 and 0.8 in r²SCAN, and up to 1.1 and 1.7 too low (MgO), and seven faces' affinities 0.3 and 0.4 eV off on average, and up to 0.9 and 1.2; the surface energy is untested."}, "notes": ["The band edges are the crystal's own, and leave out the face's states in the gap, which either side may hold.", "The cut breaks 12.8 Sr–O (2.65 to 2.78 Å) and 8.5 Ca–O (2.37 to 2.40 Å) bonds per nm², for the two new faces together.", "The slab's two sides differ, so its energy and stress are their means, and any pair of numbers is in the order of the terminations.", "The slab is bare and stoichiometric. A learned potential (PET-OMat) chose its cut and starting positions, from which r²SCAN relaxed it, with its middle held. A reconstruction may have been missed.", "The remaining notes are on the crystal's structure and ground state.", "The gap in r²SCAN is typically 20 to 30% too narrow, by our tests."], "caution": "Some of these results are doubtful; see the notes after them.", "values": {"mean_surface_energy_J_per_m2": 0.8, "ionisation_energy_eV": [7.16, 6.93], "electron_affinity_eV": [1.66, 1.43], "ionisation_energy_hse06_eV": [8.08, 7.82], "electron_affinity_hse06_eV": [1.29, 1.03], "filled_surface_states_above_valence_top_eV": 0.86, "mean_tensile_surface_stress_averaged_over_directions_N_per_m": 1.6, "outer_atoms_move_out_from_slab_middle_A": [{"O": -0.11}, {"O": -0.54}]}, "structure": {"cell": {"a": 5.246, "b": 6.393, "c": 7.343}, "sites": [["Sr", "2a", 0, 0.1115, 0], ["Ca", "2b", 0.5, 0.4823, 0.2947], ["C", "2a", 0, 0.4139, 0.5835], ["C", "2b", 0.5, 0.0383, 0.3222], ["O", "2a", 0, 0.2436, 0.6702], ["O", "2b", 0.5, 0.1504, 0.881], ["O", "4c", 0.211, 0.4923, 0.041], ["O", "4c", 0.2884, 0.1372, 0.2967]], "relaxed_in": "r²SCAN", "starting_structure": "a calculated one from the Materials Project", "slab": {"atoms": 60, "thickness_A": 15.7, "surface_cell": {"a": 6.39, "b": 7.34, "gamma": 90.0}}}, "ground_state": {"method": "r²SCAN", "program": "dft", "energy_above_hull_meV_per_atom": 3, "magnetic_order": "none"}, "notes_on_the_results": {"notes": ["Relaxing moves O atoms by up to 1.5 Å, so the values are of a face that has rearranged, and may no longer end as it was cut.", "The surface energy isn't converged with thickness: a thinner slab gives 0.87 J/m²."]}, "run_times": {"this_property": ["The learned potential PET-OMat, first guess at the structure, which DFT may not use (20 atoms): 13 s on 4 vCPUs (AMD EPYC).", "The learned potential PET-OMat, screening and relaxations of candidate slabs, 5 runs (at most 128 atoms): from 2.4 min (1 face) to 12 min (12 faces) on 16 vCPUs, summing to 30 min.", "r²SCAN single point, 15 runs: from 19 s (40 atoms, 12 k-points, cell with vacuum) to 6.5 min (100 atoms, 54 k-points, cell with vacuum) on 16 vCPUs (AMD EPYC), summing to 23 min.", "r²SCAN single point, 7 runs: from 20 s (20 atoms, 48 k-points) to 42 s (40 atoms, 4 k-points, cell with vacuum) on 4 vCPUs (AMD EPYC), summing to 3.3 min.", "r²SCAN relaxation in a fixed cell, 4 runs (cell with vacuum): from 29 s (40 atoms, 12 k-points, 7 steps) to 49 s (60 atoms, 12 k-points, 7 steps) on 16 vCPUs (AMD EPYC), summing to 2.5 min.", "r²SCAN single point with band energies, 2 runs (60 atoms, 12 k-points, cell with vacuum): 76 s (bands at 16 k-points) and 98 s (bands at 22 k-points) on 16 vCPUs (AMD EPYC).", "r²SCAN single point with band energies, 2 runs (20 atoms, bands at 1 k-point): 13 s (24 k-points) and 19 s (36 k-points) on 4 vCPUs (AMD EPYC).", "HSE06 single point with band energies (20 atoms, 24 k-points, bands at 2 k-points): 20 s on 16 vCPUs (AMD EPYC).", "HSE06 single point, 2 runs (40 atoms, cell with vacuum): 4.9 min (4 k-points) and 5.4 min (6 k-points) on 16 vCPUs (AMD EPYC).", "Together these used 19 vCPU-hours.", "These runs were for 5 cuts of its faces together."]}}